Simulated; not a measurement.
{"formula": "PtTi2Te6", "space_group": "P-31m", "property": "electric field gradients and quadrupole couplings", "method": {"name": "r²SCAN+rVV10", "program": "dft", "known_error": "These runs use's own PAW data, which differ from the ground state's."}, "notes": ["The gradients are for atoms at rest. Vzz is the tensor's principal value of largest size. A coupling is the size of eQVzz/h, for the isotope's tabulated quadrupole moment Q (Stone, IAEA, INDC(NDS)-0833, 2021).", "Spin–orbit coupling is left out, which can move the gradients at and beside Pt and Te. In our tests it moved some heavy elements' by next to nothing, and Bi's in Bi₂Se₃ by over half.", "We haven't compared a gradient at Pt with measurement, so the known error doesn't cover it."], "caution": "Some of these results are doubtful; see the notes after them.", "structure": {"cell": {"a": 6.568, "c": 6.782}, "sites": [["Pt", "1a", 0, 0, 0], ["Ti", "2c", "1/3", "2/3", 0], ["Te", "6k", 0.3281, 0, 0.2452]], "relaxed_in": "r²SCAN+rVV10", "starting_structure": "a calculated one from the Alexandria database"}, "values": {"sites": {"Pt": {"Vzz_1e21_V_per_m2": -3.25, "asymmetry": 0.0, "Vzz_axis": "along c"}, "Ti": {"Vzz_1e21_V_per_m2": -2.08, "asymmetry": 0.0, "isotope": "49Ti", "quadrupole_coupling_size_MHz": 12.4, "highest_NQR_line_MHz": 2.66}, "Te": {"Vzz_1e21_V_per_m2": 41.5, "asymmetry": 0.24}}}, "ground_state": {"method": "r²SCAN+rVV10", "program": "dft", "energy_above_hull_meV_per_atom": 78, "magnetic_order": "none"}, "notes_on_the_results": {"notes": ["By Löwdin's projections in the DFT code, Pt's d orbitals hold 8.90 electrons, and dxy + dx²−y² − (dxz + dyz)/2 − dz² is +0.08, with z along the axis of Vzz. These counts move charge from anions to cations, so they compare only between sites with like neighbours, and to about 0.03 electron. A positive imbalance makes Vzz more positive, but uneven p orbitals, which aren't counted, often outweigh it.", "The gradient at Pt is what is left of large parts that cancel.", "At Ti and Te, a coarser mesh of k-points may change the gradient by up to a quarter, or by 0.04 × 10²¹ V/m² where it is small."]}, "run_times": {"this_property": ["r²SCAN+rVV10 single point with electric field gradients (9 atoms, 2,028 k-points): 83 s on 4 vCPUs (Intel Xeon).", "r²SCAN+rVV10 single point with electric field gradients on a coarser k-mesh as a check (9 atoms, 10×10×10 k-mesh): 99 s on 4 vCPUs (Intel Xeon).", "r²SCAN+rVV10 single point (9 atoms, 8×8×8 k-mesh): 12 s on 16 vCPUs (AMD EPYC).", "Together these used 15 vCPU-minutes."]}}